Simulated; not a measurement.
{"material": "amorphous Hf₅₆Si₂₉Sc₁₅ oxide", "nominal_atomic_percent": {"Hf": 19.15, "O": 65.81, "Sc": 5.13, "Si": 9.91}, "how_its_cells_were_made": "The learned potential PET-MAD-S 1.6 cooled 6 melts of about 100 atoms (starting temperature 4300 to 4400 K) at 94 to 98 K/ps, with its pressure corrected to DFT's, to 45% of their starting temperature, and then to 300 K in a few ps. VASP, in r²SCAN+rVV10 without spin, then relaxed each glass's atoms and volume at 0 K. Springs kept the hot anions from pairing. So fast a quench leaves more disorder than a real glass has, and the composition may really crystallise or unmix.", "cell": "Number 3 of 6. One cell's values scatter about the glass's.", "atoms_in_the_cell": {"Hf": 19, "O": 67, "Sc": 6, "Si": 10}, "structure": {"method": "A learned potential's quench, last relaxed in r²SCAN+rVV10 by our DFT code.", "cubic_cell_side_angstrom": 10.957, "positions_angstrom": {"Hf": [[10.05, 8.47, 5.66], [7.45, 1.82, 6.26], [8.23, 10.33, 3.53], [6.52, 6.96, 7.97], [4.16, 0.93, 10.85], [0.18, 5.41, 0.14], [4.34, 1.02, 7.11], [0.72, 7.94, 2.77], [9.93, 7.73, 8.82], [1.85, 4.98, 3.82], [0.91, 5.42, 7.47], [10.29, 10.8, 7.96], [7.97, 4.3, 10.56], [1.54, 2.02, 9.18], [9.08, 0.5, 0.12], [1.44, 9.1, 10.89], [9.67, 3.13, 8.23], [2.02, 3.0, 1.29], [4.49, 8.77, 9.99]], "O": [[2.85, 1.76, 5.9], [9.9, 4.3, 9.86], [9.03, 8.11, 10.5], [5.48, 2.44, 6.29], [1.42, 4.87, 1.8], [10.25, 9.34, 3.34], [6.4, 9.53, 3.2], [3.36, 7.87, 6.27], [8.35, 10.86, 9.29], [8.23, 9.02, 5.0], [2.47, 7.06, 3.57], [7.08, 6.05, 10.07], [0.26, 9.32, 9.19], [3.95, 4.96, 4.49], [3.15, 10.22, 10.46], [1.34, 0.47, 7.75], [6.45, 3.77, 0.78], [7.65, 10.47, 1.29], [5.38, 5.07, 7.77], [4.39, 4.8, 10.26], [0.01, 6.18, 3.46], [3.63, 1.72, 8.86], [9.94, 4.7, 6.91], [5.74, 0.05, 9.91], [10.96, 7.25, 6.99], [1.05, 3.55, 5.03], [9.41, 0.86, 2.65], [0.28, 2.23, 1.99], [6.42, 4.96, 3.86], [3.91, 10.37, 5.78], [9.2, 9.09, 7.48], [6.61, 8.84, 8.92], [10.48, 1.45, 9.45], [9.0, 6.41, 5.13], [0.5, 7.42, 0.86], [5.12, 7.19, 3.61], [9.24, 1.45, 7.1], [2.76, 5.26, 8.18], [8.49, 6.4, 7.86], [1.23, 8.65, 4.98], [4.97, 0.08, 1.5], [4.19, 9.72, 8.09], [9.22, 3.58, 3.23], [2.09, 1.33, 0.14], [7.61, 0.88, 4.63], [5.85, 8.36, 6.43], [1.74, 5.99, 5.67], [0.41, 6.31, 9.3], [1.39, 3.76, 10.5], [1.69, 9.55, 1.96], [4.49, 5.2, 1.89], [4.65, 7.06, 8.9], [1.29, 0.87, 4.19], [7.79, 3.12, 8.96], [5.84, 8.61, 0.67], [7.78, 3.89, 6.17], [6.86, 6.14, 6.12], [9.2, 5.48, 1.0], [0.8, 3.37, 7.95], [10.7, 10.56, 0.58], [6.45, 0.33, 7.44], [10.72, 10.37, 6.02], [8.89, 2.44, 0.76], [2.68, 2.95, 3.3], [7.93, 7.21, 2.65], [2.87, 7.79, 10.54], [4.06, 2.81, 0.84]], "Sc": [[9.02, 5.58, 3.16], [1.7, 10.71, 5.84], [7.7, 7.3, 0.63], [0.4, 0.06, 2.47], [5.68, 4.46, 5.78], [6.86, 7.56, 4.43]], "Si": [[4.19, 5.48, 8.81], [9.63, 2.44, 2.25], [6.1, 9.91, 1.65], [4.93, 4.2, 0.7], [2.3, 7.43, 5.17], [8.5, 5.46, 6.39], [1.98, 2.29, 4.63], [5.01, 5.62, 3.38], [6.82, 10.45, 8.83], [4.42, 9.05, 6.62]]}}, "density": {"method": "The volume that VASP's r²SCAN+rVV10 gave after the learned potential's quench.", "known_error": "It was 4% from the measured density (root mean square) in 45 oxide glasses and dense films.", "g_per_cm3": 6.33}, "thermal_conductivity": {"method": "Calculated by the harmonic theory of Allen and Feldman, in r²SCAN+rVV10 without spin, by our plane-wave PAW DFT code. That relaxed the cell's atoms again at its volume, to 0.003 eV/Å, and found its force constants by perturbation theory, at 500 eV and Γ. They were interpolated to 4×4×4 wavevectors, with the long-ranged forces of the Born charges. A mode's diffusivity sums its couplings to the others by the heat flux, and we gave that sum's delta function a Gaussian's standard deviation of 1.2 meV, which is four spacings of the lower half of the modes. The modes have Bose–Einstein statistics, and the structure is frozen at every temperature. Anharmonicity, the long free paths of sound waves, any electrons' heat and a film's interfaces are left out.", "known_error": "It usually reads low, and it failed its check on films. For about 55 bulk oxide glasses at room temperature, it gave a median 0.8 of the measured value, and 0.65 to 1.1 for eight in ten. About a quarter of those were measured as diffusivities, which we multiplied by our own heat capacities. For 19 oxide and nitride films the median was 0.8 too, but that range was 0.5 to 1.6, and it predicted the changes between one laboratory's films no better than assuming none. In–Zn and In–Ga–Zn oxides read 0.45 to 0.75, and no oxide of Hf or Zr could be checked. Other temperatures are nearly unchecked, and the cold values can be much lower still, as Si₃N₄'s was at 100 K.", "at_300_k_w_per_m_k": 0.659, "along_x_y_and_z_at_300_k_w_per_m_k": [0.635, 0.675, 0.668], "by_temperature_w_per_m_k": {"100 K": 0.322, "150 K": 0.445, "200 K": 0.538, "250 K": 0.608, "300 K": 0.659, "400 K": 0.726, "500 K": 0.765, "600 K": 0.79}}, "dielectric_response": {"method": "Perturbation theory in r²SCAN+rVV10 by our DFT code, on a shifted 2×2×2 mesh, with the ions' part from the harmonic modes at Γ. One soft mode can dominate that part in a cell.", "known_error": "These weren't themselves checked against measurements. In 356 oxide cells both constants were a median 2% above those of a method in VASP, whose static constant erred by about 25% against measured oxides. That one was 1.6 to 1.8 times too high for five of nine films with much La or Zr, and only 0.4 to 0.6 of the four highest measured constants, those of Nb₂O₅, SrTa₂O₆, LaLuO₃ and a bismuth borate.", "electronic_dielectric_constant": 3.57, "static_dielectric_constant": 12.6, "mean_born_charges_e": {"Hf": 4.72, "O": -2.18, "Sc": 3.66, "Si": 3.46}}, "run_times": ["r²SCAN+rVV10 relaxation, perturbation theory with a field and Allen–Feldman sums in our DFT code (102 atoms): 742 s on 16 vCPUs (AMD EPYC)."]}